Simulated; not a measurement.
{"material": "amorphous Zr₀.₆Al₀.₄O₁.₈ on 4H-SiC", "family": "amorphous insulators on GaN and silicon carbide", "design": {"channel": "4H-SiC", "host": "Zr", "guest": "Al", "share": 0.4, "nitrogen": 0}, "what": "one periodic stack of amorphous Zr₀.₆Al₀.₄O₁.₈ and 4H-SiC(0001), with two interfaces", "formula": "Al14Zr21C120H24O75Si120", "method": "Quenched from the melt with the learned potential PET-MAD, and partly relaxed in r²SCAN with the channel's inner planes held. The barriers use this stack's line-up, HSE06 edges for the channel, and dielectric-dependent PBE0 edges for the vibrating glass. The channel is two mirrored halves, whose backs are capped with hydrogen and face each other across a gap.", "check_against_measurements": {"summary": "Barriers for holes were compared with 18 photoemission values from three groups, mostly of simple oxides on GaN. A change of insulator within one group's values was 0.63 eV off, against 1.03 eV for predicting no change, but among the metal oxides alone it was hardly better than predicting no change. Barriers for electrons failed the same check (1.6 eV off, no better than no change), and oxynitrides, the interface's own dipole and the other properties are unchecked.", "properties": {"barrier for holes": {"bar": "missed, with an error in a change of 0.63 eV, where 0.5 was allowed and predicting no change gives 1.03", "least_change_taken_as_resolved": "0.65 eV"}}, "failed": {"barrier for electrons": "an error in a change of 1.63 eV, against a bar of 0.50 and 1.60 for predicting no change"}}, "known_limit": "Against 12 measured cases on GaN and SiC, ten of this method's conduction edges were within about 0.8 eV, as often high as low. MgO's was about 3 eV too low, and that of an oxide of Al and Ti 1.5 eV too high. So a change in the barrier for electrons between insulators was no better than predicting none.", "caveats": ["By our own rule, a cell is partly crystallised if its cations' strongest Bragg peak is over half a perfect crystal's. Glassy ones have 0.15 to 0.4 of it, and some lie between.", "The hybrid's gaps of these glasses can miss those of real films by about 2 eV either way. Silica's is 9.9 eV against a measured 8.9 (Afanas'ev and Stesmans, 2000), and MgO's barriers on GaN are 2.3 eV for holes and 0.1 for electrons, against a measured 1.2 and 2.8 (Supardan and colleagues, 2019)."], "quench_ps": 13.8, "partly_crystallised": false, "strongest_bragg_peak_of_the_cations": 0.324, "barriers_ev": {"electrons": 0.043, "holes": 2.898}, "r2scan_gap_at_one_k_point_ev": 2.192, "largest_force_left_ev_angstrom": 0.279, "structure_from_learned_potential": {"lattice_angstrom": [[9.228, 5.328, 0.0], [-9.228, 5.328, 0.0], [0.0, 0.0, 44.355]], "sites_fractional": [["Si", 0.9981, 0.4984, 0.62], ["Si", 0.1654, 0.8364, 0.6212], ["Si", 0.9955, 0.0018, 0.6177], ["Si", 0.168, 0.3377, 0.6192], ["Si", 0.3355, 0.6758, 0.6188], ["Si", 0.3376, 0.1773, 0.6201], ["Si", 0.5029, 0.5069, 0.6167], ["Si", 0.6659, 0.8374, 0.6149], ["Si", 0.502, 0.0082, 0.6181], ["Si", 0.6694, 0.3404, 0.6162], ["Si", 0.8352, 0.6708, 0.618], ["Si", 0.8321, 0.1658, 0.6174], ["C", 0.1648, 0.6693, 0.6057], ["C", 0.3321, 0.0051, 0.606], ["C", 0.1679, 0.1705, 0.6054], ["C", 0.334, 0.5058, 0.6047], ["C", 0.4989, 0.84, 0.6031], ["C", 0.5005, 0.3385, 0.6032], ["C", 0.6688, 0.6699, 0.6028], ["C", 0.8329, 0.003, 0.6018], ["C", 0.6676, 0.1711, 0.6035], ["C", 0.837, 0.5051, 0.6036], ["C", 0.0019, 0.8367, 0.6047], ["C", 0.0008, 0.3346, 0.6045], ["Si", 0.1659, 0.6672, 0.5622], ["Si", 0.3325, 0.0007, 0.5621], ["Si", 0.1671, 0.1674, 0.5619], ["Si", 0.333, 0.501, 0.5615], ["Si", 0.4993, 0.8347, 0.5609], ["Si", 0.4996, 0.3338, 0.5609], ["Si", 0.6672, 0.6667, 0.5606], ["Si", 0.8336, 0.0008, 0.5604], ["Si", 0.6667, 0.1669, 0.561], ["Si", 0.8345, 0.5011, 0.5612], ["Si", 0.0007, 0.8336, 0.5617], ["Si", 0.0004, 0.3336, 0.5616], ["C", 0.1667, 0.5, 0.547], ["C", 0.3333, 0.8333, 0.547], ["C", 0.1667, 1.0, 0.547], ["C", 0.3333, 0.3333, 0.547], ["C", 0.5, 0.6667, 0.547], ["C", 0.5, 0.1667, 0.547], ["C", 0.6667, 0.5, 0.547], ["C", 0.8333, 0.8333, 0.547], ["C", 0.6667, 1.0, 0.547], ["C", 0.8333, 0.3333, 0.547], ["C", 0.0, 0.6667, 0.547], ["C", 0.0, 0.1667, 0.547], ["Si", 0.1667, 0.5, 0.5043], ["Si", 0.3333, 0.8333, 0.5043], ["Si", 0.1667, 1.0, 0.5043], ["Si", 0.3333, 0.3333, 0.5043], ["Si", 0.5, 0.6667, 0.5043], ["Si", 0.5, 0.1667, 0.5043], ["Si", 0.6667, 0.5, 0.5043], ["Si", 0.8333, 0.8333, 0.5043], ["Si", 0.6667, 1.0, 0.5043], ["Si", 0.8333, 0.3333, 0.5043], ["Si", 0.0, 0.6667, 0.5043], ["Si", 0.0, 0.1667, 0.5043], ["C", 0.1667, 0.6667, 0.4901], ["C", 0.3333, 0.0, 0.4901], ["C", 0.1667, 0.1667, 0.4901], ["C", 0.3333, 0.5, 0.4901], ["C", 0.5, 0.8333, 0.4901], ["C", 0.5, 0.3333, 0.4901], ["C", 0.6667, 0.6667, 0.4901], ["C", 0.8333, 0.0, 0.4901], ["C", 0.6667, 0.1667, 0.4901], ["C", 0.8333, 0.5, 0.4901], ["C", 0.0, 0.8333, 0.4901], ["C", 0.0, 0.3333, 0.4901], ["Si", 0.1667, 0.6667, 0.4475], ["Si", 0.3333, 0.0, 0.4475], ["Si", 0.1667, 0.1667, 0.4475], ["Si", 0.3333, 0.5, 0.4475], ["Si", 0.5, 0.8333, 0.4475], ["Si", 0.5, 0.3333, 0.4475], ["Si", 0.6667, 0.6667, 0.4475], ["Si", 0.8333, 0.0, 0.4475], ["Si", 0.6667, 0.1667, 0.4475], ["Si", 0.8333, 0.5, 0.4475], ["Si", 0.0, 0.8333, 0.4475], ["Si", 0.0, 0.3333, 0.4475], ["C", 1.0, 0.5, 0.4335], ["C", 0.1667, 0.8333, 0.4335], ["C", 0.0, 0.0, 0.4335], ["C", 0.1667, 0.3333, 0.4335], ["C", 0.3333, 0.6667, 0.4335], ["C", 0.3333, 0.1667, 0.4335], ["C", 0.5, 0.5, 0.4335], ["C", 0.6667, 0.8333, 0.4335], ["C", 0.5, 1.0, 0.4335], ["C", 0.6667, 0.3333, 0.4335], ["C", 0.8333, 0.6667, 0.4335], ["C", 0.8333, 0.1667, 0.4335], ["Si", 1.0, 0.5, 0.3908], ["Si", 0.1667, 0.8333, 0.3908], ["Si", 0.0, 0.0, 0.3908], ["Si", 0.1667, 0.3333, 0.3908], ["Si", 0.3333, 0.6667, 0.3908], ["Si", 0.3333, 0.1667, 0.3908], ["Si", 0.5, 0.5, 0.3908], ["Si", 0.6667, 0.8333, 0.3908], ["Si", 0.5, 1.0, 0.3908], ["Si", 0.6667, 0.3333, 0.3908], ["Si", 0.8333, 0.6667, 0.3908], ["Si", 0.8333, 0.1667, 0.3908], ["C", 0.1667, 0.6667, 0.3766], ["C", 0.3333, 0.0, 0.3766], ["C", 0.1667, 0.1667, 0.3766], ["C", 0.3333, 0.5, 0.3766], ["C", 0.5, 0.8333, 0.3766], ["C", 0.5, 0.3333, 0.3766], ["C", 0.6667, 0.6667, 0.3766], ["C", 0.8333, 0.0, 0.3766], ["C", 0.6667, 0.1667, 0.3766], ["C", 0.8333, 0.5, 0.3766], ["C", 0.0, 0.8333, 0.3766], ["C", 0.0, 0.3333, 0.3766], ["H", 0.1667, 0.6667, 0.3524], ["H", 0.3333, 0.0, 0.3524], ["H", 0.1667, 0.1667, 0.3524], ["H", 0.3333, 0.5, 0.3524], ["H", 0.5, 0.8333, 0.3524], ["H", 0.5, 0.3333, 0.3524], ["H", 0.6667, 0.6667, 0.3524], ["H", 0.8333, 0.0, 0.3524], ["H", 0.6667, 0.1667, 0.3524], ["H", 0.8333, 0.5, 0.3524], ["H", 0.0, 0.8333, 0.3524], ["H", 0.0, 0.3333, 0.3524], ["Si", 0.9986, 0.503, 0.9987], ["Si", 0.1703, 0.837, 0.0011], ["Si", 0.9987, 0.9977, 0.9997], ["Si", 0.1684, 0.3291, 0.9972], ["Si", 0.3344, 0.6666, 0.9989], ["Si", 0.3311, 0.1625, 0.0003], ["Si", 0.4955, 0.4921, 0.997], ["Si", 0.6634, 0.8317, 0.9992], ["Si", 0.5038, 0.9995, 0.0017], ["Si", 0.6693, 0.3324, 0.9987], ["Si", 0.8289, 0.6648, 0.0017], ["Si", 0.8342, 0.1651, 0.9985], ["C", 0.1666, 0.6668, 0.0131], ["C", 0.3358, 0.9999, 0.0147], ["C", 0.1649, 0.1636, 0.0142], ["C", 0.3322, 0.4982, 0.0126], ["C", 0.4993, 0.8309, 0.0148], ["C", 0.5007, 0.3299, 0.0131], ["C", 0.6608, 0.6634, 0.0132], ["C", 0.8321, 0.9987, 0.0134], ["C", 0.6703, 0.1675, 0.0139], ["C", 0.8326, 0.4989, 0.0144], ["C", 0.0002, 0.8325, 0.0145], ["C", 0.0011, 0.3343, 0.0116], ["Si", 0.1665, 0.6662, 0.0564], ["Si", 0.3337, 0.0002, 0.0571], ["Si", 0.1663, 0.1665, 0.0565], ["Si", 0.3332, 0.4996, 0.0557], ["Si", 0.5, 0.8324, 0.0569], ["Si", 0.5003, 0.3331, 0.056], ["Si", 0.6646, 0.6657, 0.0562], ["Si", 0.833, 0.0001, 0.0563], ["Si", 0.6678, 0.1672, 0.0566], ["Si", 0.8331, 0.4994, 0.0567], ["Si", 0.0003, 0.8336, 0.0569], ["Si", 0.0005, 0.3336, 0.0556], ["C", 0.1667, 0.5, 0.0708], ["C", 0.3333, 0.8333, 0.0708], ["C", 0.1667, 1.0, 0.0708], ["C", 0.3333, 0.3333, 0.0708], ["C", 0.5, 0.6667, 0.0708], ["C", 0.5, 0.1667, 0.0708], ["C", 0.6667, 0.5, 0.0708], ["C", 0.8333, 0.8333, 0.0708], ["C", 0.6667, 1.0, 0.0708], ["C", 0.8333, 0.3333, 0.0708], ["C", 0.0, 0.6667, 0.0708], ["C", 0.0, 0.1667, 0.0708], ["Si", 0.1667, 0.5, 0.1135], ["Si", 0.3333, 0.8333, 0.1135], ["Si", 0.1667, 1.0, 0.1135], ["Si", 0.3333, 0.3333, 0.1135], ["Si", 0.5, 0.6667, 0.1135], ["Si", 0.5, 0.1667, 0.1135], ["Si", 0.6667, 0.5, 0.1135], ["Si", 0.8333, 0.8333, 0.1135], ["Si", 0.6667, 1.0, 0.1135], ["Si", 0.8333, 0.3333, 0.1135], ["Si", 0.0, 0.6667, 0.1135], ["Si", 0.0, 0.1667, 0.1135], ["C", 0.1667, 0.6667, 0.1278], ["C", 0.3333, 0.0, 0.1278], ["C", 0.1667, 0.1667, 0.1278], ["C", 0.3333, 0.5, 0.1278], ["C", 0.5, 0.8333, 0.1278], ["C", 0.5, 0.3333, 0.1278], ["C", 0.6667, 0.6667, 0.1278], ["C", 0.8333, 0.0, 0.1278], ["C", 0.6667, 0.1667, 0.1278], ["C", 0.8333, 0.5, 0.1278], ["C", 0.0, 0.8333, 0.1278], ["C", 0.0, 0.3333, 0.1278], ["Si", 0.1667, 0.6667, 0.1703], ["Si", 0.3333, 0.0, 0.1703], ["Si", 0.1667, 0.1667, 0.1703], ["Si", 0.3333, 0.5, 0.1703], ["Si", 0.5, 0.8333, 0.1703], ["Si", 0.5, 0.3333, 0.1703], ["Si", 0.6667, 0.6667, 0.1703], ["Si", 0.8333, 0.0, 0.1703], ["Si", 0.6667, 0.1667, 0.1703], ["Si", 0.8333, 0.5, 0.1703], ["Si", 0.0, 0.8333, 0.1703], ["Si", 0.0, 0.3333, 0.1703], ["C", 1.0, 0.5, 0.1844], ["C", 0.1667, 0.8333, 0.1844], ["C", 0.0, 0.0, 0.1844], ["C", 0.1667, 0.3333, 0.1844], ["C", 0.3333, 0.6667, 0.1844], ["C", 0.3333, 0.1667, 0.1844], ["C", 0.5, 0.5, 0.1844], ["C", 0.6667, 0.8333, 0.1844], ["C", 0.5, 1.0, 0.1844], ["C", 0.6667, 0.3333, 0.1844], ["C", 0.8333, 0.6667, 0.1844], ["C", 0.8333, 0.1667, 0.1844], ["Si", 1.0, 0.5, 0.2271], ["Si", 0.1667, 0.8333, 0.2271], ["Si", 0.0, 0.0, 0.2271], ["Si", 0.1667, 0.3333, 0.2271], ["Si", 0.3333, 0.6667, 0.2271], ["Si", 0.3333, 0.1667, 0.2271], ["Si", 0.5, 0.5, 0.2271], ["Si", 0.6667, 0.8333, 0.2271], ["Si", 0.5, 1.0, 0.2271], ["Si", 0.6667, 0.3333, 0.2271], ["Si", 0.8333, 0.6667, 0.2271], ["Si", 0.8333, 0.1667, 0.2271], ["C", 0.1667, 0.6667, 0.2413], ["C", 0.3333, 0.0, 0.2413], ["C", 0.1667, 0.1667, 0.2413], ["C", 0.3333, 0.5, 0.2413], ["C", 0.5, 0.8333, 0.2413], ["C", 0.5, 0.3333, 0.2413], ["C", 0.6667, 0.6667, 0.2413], ["C", 0.8333, 0.0, 0.2413], ["C", 0.6667, 0.1667, 0.2413], ["C", 0.8333, 0.5, 0.2413], ["C", 0.0, 0.8333, 0.2413], ["C", 0.0, 0.3333, 0.2413], ["H", 0.1667, 0.6667, 0.2654], ["H", 0.3333, 0.0, 0.2654], ["H", 0.1667, 0.1667, 0.2654], ["H", 0.3333, 0.5, 0.2654], ["H", 0.5, 0.8333, 0.2654], ["H", 0.5, 0.3333, 0.2654], ["H", 0.6667, 0.6667, 0.2654], ["H", 0.8333, 0.0, 0.2654], ["H", 0.6667, 0.1667, 0.2654], ["H", 0.8333, 0.5, 0.2654], ["H", 0.0, 0.8333, 0.2654], ["H", 0.0, 0.3333, 0.2654], ["O", 0.7915, 0.0567, 0.8494], ["O", 0.8125, 0.6439, 0.8514], ["Zr", 0.9092, 0.3109, 0.6881], ["O", 0.3838, 0.9711, 0.9155], ["Zr", 0.5406, 0.2111, 0.6855], ["O", 0.6858, 0.828, 0.8048], ["O", 0.3165, 0.1507, 0.9633], ["O", 0.1418, 0.8825, 0.7452], ["O", 0.689, 0.7103, 0.7028], ["O", 0.3198, 0.1761, 0.9106], ["Zr", 0.0488, 0.7817, 0.7001], ["Zr", 0.8456, 0.7763, 0.8143], ["O", 0.5668, 0.417, 0.7025], ["O", 0.2684, 0.4653, 0.7842], ["Zr", 0.129, 0.2459, 0.796], ["O", 0.3689, 0.5495, 0.7135], ["O", 0.2834, 0.0046, 0.8518], ["Zr", 0.7093, 0.5093, 0.7437], ["O", 0.5114, 0.5136, 0.6545], ["Zr", 0.3179, 0.0923, 0.7526], ["O", 0.984, 0.9831, 0.9627], ["O", 0.9858, 0.9043, 0.8553], ["Al", 0.7934, 0.0372, 0.8088], ["O", 0.8592, 0.6753, 0.7754], ["O", 0.9704, 0.9911, 0.6536], ["O", 0.3609, 0.2098, 0.6574], ["Al", 0.5432, 0.7024, 0.7254], ["O", 0.5251, 0.2921, 0.7596], ["O", 0.0896, 0.4284, 0.8515], ["Al", 0.6761, 0.0523, 0.8787], ["O", 0.9473, 0.0151, 0.8117], ["Al", 0.9544, 0.0514, 0.8575], ["Zr", 0.3099, 0.8215, 0.8501], ["O", 0.4231, 0.0201, 0.7781], ["Al", 0.0546, 0.1069, 0.7217], ["O", 0.9881, 0.5174, 0.961], ["O", 0.1744, 0.8499, 0.9634], ["O", 0.9796, 0.9242, 0.7085], ["Zr", 0.831, 0.315, 0.9337], ["O", 0.5711, 0.8669, 0.7062], ["Zr", 0.4629, 0.8507, 0.9342], ["O", 0.1632, 0.8356, 0.6592], ["Zr", 0.4509, 0.1461, 0.8823], ["O", 0.9628, 0.1023, 0.8968], ["O", 0.4787, 0.4626, 0.9611], ["Zr", 0.3961, 0.8514, 0.6871], ["O", 0.5804, 0.604, 0.7558], ["O", 0.669, 0.3468, 0.6526], ["O", 0.7209, 0.2565, 0.7065], ["Al", 0.3306, 0.3226, 0.9405], ["O", 0.1786, 0.3132, 0.9612], ["O", 0.0571, 0.148, 0.759], ["O", 0.2481, 0.2062, 0.7162], ["Zr", 0.1324, 0.3166, 0.8866], ["Al", 0.6718, 0.4703, 0.8409], ["Al", 0.0537, 0.7552, 0.7741], ["O", 0.8746, 0.6021, 0.7133], ["O", 0.2518, 0.1422, 0.7962], ["Al", 0.1582, 0.0213, 0.8283], ["O", 0.5124, 0.9967, 0.9652], ["O", 0.826, 0.1537, 0.6542], ["O", 0.9849, 0.4744, 0.6566], ["Zr", 0.3379, 0.374, 0.6858], ["O", 0.213, 0.7215, 0.7134], ["O", 0.2708, 0.7, 0.8864], ["Zr", 0.6507, 0.2415, 0.7851], ["O", 0.8263, 0.6665, 0.9651], ["Zr", 0.4903, 0.6265, 0.7941], ["O", 0.5979, 0.5432, 0.8148], ["Zr", 0.805, 0.9321, 0.683], ["O", 0.4515, 0.7511, 0.7582], ["O", 0.8301, 0.6691, 0.6552], ["O", 0.0966, 0.6125, 0.7779], ["O", 0.3068, 0.4091, 0.9074], ["Al", 0.4847, 0.8969, 0.7831], ["O", 0.6932, 0.3328, 0.9618], ["O", 0.662, 0.8369, 0.6509], ["O", 0.343, 0.687, 0.962], ["Al", 0.2514, 0.0075, 0.9334], ["O", 0.0976, 0.8759, 0.9108], ["Al", 0.6738, 0.5731, 0.6775], ["O", 0.8379, 0.1671, 0.9603], ["O", 0.3973, 0.0397, 0.7122], ["O", 0.9373, 0.2595, 0.803], ["O", 0.5124, 0.9978, 0.8603], ["O", 0.5417, 0.3303, 0.8612], ["Zr", 0.9879, 0.7023, 0.9396], ["O", 0.8286, 0.7729, 0.9102], ["O", 0.0749, 0.8549, 0.8066], ["O", 0.0177, 0.404, 0.9061], ["Zr", 0.2122, 0.5676, 0.742], ["O", 0.6912, 0.2055, 0.8986], ["O", 0.4058, 0.7756, 0.8145], ["Zr", 0.8318, 0.9352, 0.9308], ["O", 0.953, 0.6045, 0.8978], ["O", 0.5009, 0.0248, 0.6561], ["Al", 0.0821, 0.561, 0.88], ["O", 0.3482, 0.7025, 0.6553], ["O", 0.1837, 0.3458, 0.6568], ["Al", 0.9403, 0.7602, 0.8818], ["O", 0.6602, 0.8416, 0.9618], ["O", 0.0628, 0.4089, 0.7215], ["O", 0.65, 0.927, 0.9073], ["O", 0.7639, 0.386, 0.8218], ["O", 0.6652, 0.0518, 0.7866], ["O", 0.8002, 0.3968, 0.763], ["Zr", 0.9888, 0.4663, 0.815], ["O", 0.9196, 0.1304, 0.7048], ["O", 0.1359, 0.1894, 0.8465], ["O", 0.085, 0.6525, 0.8433]]}, "structure_after_r2scan": {"lattice_angstrom": [[9.228, 5.328, 0.0], [-9.228, 5.328, 0.0], [0.0, 0.0, 44.355]], "sites_fractional": [["Si", 0.9978, 0.4952, 0.6206], ["Si", 0.1648, 0.8329, 0.6205], ["Si", 0.9949, 0.9998, 0.618], ["Si", 0.1678, 0.3348, 0.6188], ["Si", 0.3352, 0.6723, 0.6185], ["Si", 0.3373, 0.1732, 0.6191], ["Si", 0.5033, 0.5043, 0.6173], ["Si", 0.6657, 0.8358, 0.615], ["Si", 0.5011, 0.0042, 0.6179], ["Si", 0.6693, 0.3427, 0.6175], ["Si", 0.8368, 0.6713, 0.618], ["Si", 0.8329, 0.165, 0.6171], ["C", 0.1643, 0.6661, 0.6058], ["C", 0.3319, 0.0016, 0.6057], ["C", 0.1672, 0.1677, 0.6052], ["C", 0.3347, 0.5036, 0.6049], ["C", 0.4988, 0.8376, 0.603], ["C", 0.5009, 0.3369, 0.6031], ["C", 0.6689, 0.6686, 0.6032], ["C", 0.8325, 0.0014, 0.6019], ["C", 0.667, 0.1715, 0.6046], ["C", 0.8374, 0.5044, 0.6042], ["C", 0.0025, 0.836, 0.6045], ["C", 0.0013, 0.3334, 0.6044], ["Si", 0.1655, 0.6662, 0.5621], ["Si", 0.3324, 0.9999, 0.5619], ["Si", 0.1667, 0.1667, 0.5618], ["Si", 0.3333, 0.5005, 0.5616], ["Si", 0.4993, 0.8343, 0.5608], ["Si", 0.5, 0.3338, 0.561], ["Si", 0.6672, 0.6664, 0.5608], ["Si", 0.8335, 0.0004, 0.5604], ["Si", 0.6664, 0.1674, 0.5614], ["Si", 0.8345, 0.5009, 0.5615], ["Si", 0.0007, 0.8335, 0.5615], ["Si", 0.0005, 0.3335, 0.5615], ["C", 0.1667, 0.5, 0.547], ["C", 0.3333, 0.8333, 0.547], ["C", 0.1667, 1.0, 0.547], ["C", 0.3333, 0.3333, 0.547], ["C", 0.5, 0.6667, 0.547], ["C", 0.5, 0.1667, 0.547], ["C", 0.6667, 0.5, 0.547], ["C", 0.8333, 0.8333, 0.547], ["C", 0.6667, 1.0, 0.547], ["C", 0.8333, 0.3333, 0.547], ["C", 0.0, 0.6667, 0.547], ["C", 0.0, 0.1667, 0.547], ["Si", 0.1667, 0.5, 0.5043], ["Si", 0.3333, 0.8333, 0.5043], ["Si", 0.1667, 1.0, 0.5043], ["Si", 0.3333, 0.3333, 0.5043], ["Si", 0.5, 0.6667, 0.5043], ["Si", 0.5, 0.1667, 0.5043], ["Si", 0.6667, 0.5, 0.5043], ["Si", 0.8333, 0.8333, 0.5043], ["Si", 0.6667, 1.0, 0.5043], ["Si", 0.8333, 0.3333, 0.5043], ["Si", 0.0, 0.6667, 0.5043], ["Si", 0.0, 0.1667, 0.5043], ["C", 0.1667, 0.6667, 0.4901], ["C", 0.3333, 0.0, 0.4901], ["C", 0.1667, 0.1667, 0.4901], ["C", 0.3333, 0.5, 0.4901], ["C", 0.5, 0.8333, 0.4901], ["C", 0.5, 0.3333, 0.4901], ["C", 0.6667, 0.6667, 0.4901], ["C", 0.8333, 0.0, 0.4901], ["C", 0.6667, 0.1667, 0.4901], ["C", 0.8333, 0.5, 0.4901], ["C", 0.0, 0.8333, 0.4901], ["C", 0.0, 0.3333, 0.4901], ["Si", 0.1667, 0.6667, 0.4475], ["Si", 0.3333, 0.0, 0.4475], ["Si", 0.1667, 0.1667, 0.4475], ["Si", 0.3333, 0.5, 0.4475], ["Si", 0.5, 0.8333, 0.4475], ["Si", 0.5, 0.3333, 0.4475], ["Si", 0.6667, 0.6667, 0.4475], ["Si", 0.8333, 0.0, 0.4475], ["Si", 0.6667, 0.1667, 0.4475], ["Si", 0.8333, 0.5, 0.4475], ["Si", 0.0, 0.8333, 0.4475], ["Si", 0.0, 0.3333, 0.4475], ["C", 1.0, 0.5, 0.4335], ["C", 0.1667, 0.8333, 0.4335], ["C", 0.0, 0.0, 0.4335], ["C", 0.1667, 0.3333, 0.4335], ["C", 0.3333, 0.6667, 0.4335], ["C", 0.3333, 0.1667, 0.4335], ["C", 0.5, 0.5, 0.4335], ["C", 0.6667, 0.8333, 0.4335], ["C", 0.5, 1.0, 0.4335], ["C", 0.6667, 0.3333, 0.4335], ["C", 0.8333, 0.6667, 0.4335], ["C", 0.8333, 0.1667, 0.4335], ["Si", 1.0, 0.5, 0.3908], ["Si", 0.1667, 0.8333, 0.3908], ["Si", 0.0, 0.0, 0.3908], ["Si", 0.1667, 0.3333, 0.3908], ["Si", 0.3333, 0.6667, 0.3908], ["Si", 0.3333, 0.1667, 0.3908], ["Si", 0.5, 0.5, 0.3908], ["Si", 0.6667, 0.8333, 0.3908], ["Si", 0.5, 1.0, 0.3908], ["Si", 0.6667, 0.3333, 0.3908], ["Si", 0.8333, 0.6667, 0.3908], ["Si", 0.8333, 0.1667, 0.3908], ["C", 0.1667, 0.6667, 0.3766], ["C", 0.3333, 0.0, 0.3766], ["C", 0.1667, 0.1667, 0.3766], ["C", 0.3333, 0.5, 0.3766], ["C", 0.5, 0.8333, 0.3766], ["C", 0.5, 0.3333, 0.3766], ["C", 0.6667, 0.6667, 0.3766], ["C", 0.8333, 0.0, 0.3766], ["C", 0.6667, 0.1667, 0.3766], ["C", 0.8333, 0.5, 0.3766], ["C", 0.0, 0.8333, 0.3766], ["C", 0.0, 0.3333, 0.3766], ["H", 0.1667, 0.6667, 0.3524], ["H", 0.3333, 0.0, 0.3524], ["H", 0.1667, 0.1667, 0.3524], ["H", 0.3333, 0.5, 0.3524], ["H", 0.5, 0.8333, 0.3524], ["H", 0.5, 0.3333, 0.3524], ["H", 0.6667, 0.6667, 0.3524], ["H", 0.8333, 0.0, 0.3524], ["H", 0.6667, 0.1667, 0.3524], ["H", 0.8333, 0.5, 0.3524], ["H", 0.0, 0.8333, 0.3524], ["H", 0.0, 0.3333, 0.3524], ["Si", 0.9975, 0.4998, 0.999], ["Si", 0.1683, 0.8344, 0.0013], ["Si", 0.9975, 0.9964, 0.9997], ["Si", 0.1678, 0.328, 0.9977], ["Si", 0.3335, 0.6649, 0.9993], ["Si", 0.3301, 0.1606, 0.0001], ["Si", 0.4952, 0.4907, 0.9974], ["Si", 0.663, 0.83, 0.9997], ["Si", 0.5029, 0.9983, 0.0018], ["Si", 0.6683, 0.3308, 0.9988], ["Si", 0.8297, 0.6644, 0.0018], ["Si", 0.833, 0.1636, 0.9991], ["C", 0.1656, 0.6647, 0.0132], ["C", 0.3346, 0.9982, 0.0145], ["C", 0.1644, 0.1623, 0.0141], ["C", 0.332, 0.4971, 0.0128], ["C", 0.4988, 0.8299, 0.0149], ["C", 0.4997, 0.3281, 0.013], ["C", 0.6611, 0.6619, 0.0132], ["C", 0.8314, 0.9973, 0.0135], ["C", 0.6691, 0.1662, 0.0141], ["C", 0.8319, 0.4979, 0.0142], ["C", 0.9997, 0.8318, 0.0146], ["C", 0.0007, 0.3325, 0.0119], ["Si", 0.1662, 0.6658, 0.0564], ["Si", 0.3335, 1.0, 0.057], ["Si", 0.1661, 0.1659, 0.0565], ["Si", 0.3332, 0.4994, 0.0558], ["Si", 0.4999, 0.8322, 0.057], ["Si", 0.5001, 0.3325, 0.0561], ["Si", 0.6645, 0.6653, 0.0563], ["Si", 0.8329, 0.9997, 0.0564], ["Si", 0.6675, 0.167, 0.0567], ["Si", 0.8329, 0.4992, 0.0567], ["Si", 0.0002, 0.8335, 0.057], ["Si", 0.0004, 0.3334, 0.0558], ["C", 0.1667, 0.5, 0.0708], ["C", 0.3333, 0.8333, 0.0708], ["C", 0.1667, 1.0, 0.0708], ["C", 0.3333, 0.3333, 0.0708], ["C", 0.5, 0.6667, 0.0708], ["C", 0.5, 0.1667, 0.0708], ["C", 0.6667, 0.5, 0.0708], ["C", 0.8333, 0.8333, 0.0708], ["C", 0.6667, 1.0, 0.0708], ["C", 0.8333, 0.3333, 0.0708], ["C", 0.0, 0.6667, 0.0708], ["C", 0.0, 0.1667, 0.0708], ["Si", 0.1667, 0.5, 0.1135], ["Si", 0.3333, 0.8333, 0.1135], ["Si", 0.1667, 1.0, 0.1135], ["Si", 0.3333, 0.3333, 0.1135], ["Si", 0.5, 0.6667, 0.1135], ["Si", 0.5, 0.1667, 0.1135], ["Si", 0.6667, 0.5, 0.1135], ["Si", 0.8333, 0.8333, 0.1135], ["Si", 0.6667, 1.0, 0.1135], ["Si", 0.8333, 0.3333, 0.1135], ["Si", 0.0, 0.6667, 0.1135], ["Si", 0.0, 0.1667, 0.1135], ["C", 0.1667, 0.6667, 0.1278], ["C", 0.3333, 0.0, 0.1278], ["C", 0.1667, 0.1667, 0.1278], ["C", 0.3333, 0.5, 0.1278], ["C", 0.5, 0.8333, 0.1278], ["C", 0.5, 0.3333, 0.1278], ["C", 0.6667, 0.6667, 0.1278], ["C", 0.8333, 0.0, 0.1278], ["C", 0.6667, 0.1667, 0.1278], ["C", 0.8333, 0.5, 0.1278], ["C", 0.0, 0.8333, 0.1278], ["C", 0.0, 0.3333, 0.1278], ["Si", 0.1667, 0.6667, 0.1703], ["Si", 0.3333, 0.0, 0.1703], ["Si", 0.1667, 0.1667, 0.1703], ["Si", 0.3333, 0.5, 0.1703], ["Si", 0.5, 0.8333, 0.1703], ["Si", 0.5, 0.3333, 0.1703], ["Si", 0.6667, 0.6667, 0.1703], ["Si", 0.8333, 0.0, 0.1703], ["Si", 0.6667, 0.1667, 0.1703], ["Si", 0.8333, 0.5, 0.1703], ["Si", 0.0, 0.8333, 0.1703], ["Si", 0.0, 0.3333, 0.1703], ["C", 1.0, 0.5, 0.1844], ["C", 0.1667, 0.8333, 0.1844], ["C", 0.0, 0.0, 0.1844], ["C", 0.1667, 0.3333, 0.1844], ["C", 0.3333, 0.6667, 0.1844], ["C", 0.3333, 0.1667, 0.1844], ["C", 0.5, 0.5, 0.1844], ["C", 0.6667, 0.8333, 0.1844], ["C", 0.5, 1.0, 0.1844], ["C", 0.6667, 0.3333, 0.1844], ["C", 0.8333, 0.6667, 0.1844], ["C", 0.8333, 0.1667, 0.1844], ["Si", 1.0, 0.5, 0.2271], ["Si", 0.1667, 0.8333, 0.2271], ["Si", 0.0, 0.0, 0.2271], ["Si", 0.1667, 0.3333, 0.2271], ["Si", 0.3333, 0.6667, 0.2271], ["Si", 0.3333, 0.1667, 0.2271], ["Si", 0.5, 0.5, 0.2271], ["Si", 0.6667, 0.8333, 0.2271], ["Si", 0.5, 1.0, 0.2271], ["Si", 0.6667, 0.3333, 0.2271], ["Si", 0.8333, 0.6667, 0.2271], ["Si", 0.8333, 0.1667, 0.2271], ["C", 0.1667, 0.6667, 0.2413], ["C", 0.3333, 0.0, 0.2413], ["C", 0.1667, 0.1667, 0.2413], ["C", 0.3333, 0.5, 0.2413], ["C", 0.5, 0.8333, 0.2413], ["C", 0.5, 0.3333, 0.2413], ["C", 0.6667, 0.6667, 0.2413], ["C", 0.8333, 0.0, 0.2413], ["C", 0.6667, 0.1667, 0.2413], ["C", 0.8333, 0.5, 0.2413], ["C", 0.0, 0.8333, 0.2413], ["C", 0.0, 0.3333, 0.2413], ["H", 0.1667, 0.6667, 0.2654], ["H", 0.3333, 0.0, 0.2654], ["H", 0.1667, 0.1667, 0.2654], ["H", 0.3333, 0.5, 0.2654], ["H", 0.5, 0.8333, 0.2654], ["H", 0.5, 0.3333, 0.2654], ["H", 0.6667, 0.6667, 0.2654], ["H", 0.8333, 0.0, 0.2654], ["H", 0.6667, 0.1667, 0.2654], ["H", 0.8333, 0.5, 0.2654], ["H", 0.0, 0.8333, 0.2654], ["H", 0.0, 0.3333, 0.2654], ["O", 0.787, 0.0383, 0.8488], ["O", 0.8071, 0.6216, 0.8508], ["Zr", 0.9073, 0.2941, 0.688], ["O", 0.3785, 0.9563, 0.916], ["Zr", 0.5282, 0.1906, 0.6852], ["O", 0.6793, 0.8081, 0.8042], ["O", 0.3155, 0.1482, 0.9627], ["O", 0.1346, 0.8576, 0.7448], ["O", 0.6795, 0.682, 0.7023], ["O", 0.3119, 0.1583, 0.9091], ["Zr", 0.0354, 0.7484, 0.6968], ["Zr", 0.8362, 0.7526, 0.8133], ["O", 0.5521, 0.3911, 0.7034], ["O", 0.2618, 0.4402, 0.7848], ["Zr", 0.127, 0.2178, 0.7953], ["O", 0.3614, 0.5305, 0.7137], ["O", 0.273, 0.9761, 0.8527], ["Zr", 0.6928, 0.4853, 0.7431], ["O", 0.5139, 0.5048, 0.655], ["Zr", 0.2937, 0.071, 0.7528], ["O", 0.9816, 0.9814, 0.9625], ["O", 0.975, 0.8817, 0.8545], ["Al", 0.7881, 0.0193, 0.808], ["O", 0.8518, 0.6524, 0.774], ["O", 0.9681, 0.9861, 0.6539], ["O", 0.3617, 0.1988, 0.6562], ["Al", 0.5365, 0.6797, 0.7249], ["O", 0.5062, 0.2748, 0.7608], ["O", 0.0784, 0.4005, 0.8521], ["Al", 0.6737, 0.0363, 0.8786], ["O", 0.9403, 0.993, 0.8095], ["Al", 0.9466, 0.0303, 0.8574], ["Zr", 0.3067, 0.7991, 0.8501], ["O", 0.4124, 0.0009, 0.7768], ["Al", 0.0556, 0.0828, 0.7186], ["O", 0.9869, 0.5103, 0.961], ["O", 0.1701, 0.8445, 0.9634], ["O", 0.9787, 0.8968, 0.7069], ["Zr", 0.825, 0.3051, 0.934], ["O", 0.564, 0.8452, 0.707], ["Zr", 0.4687, 0.8465, 0.9357], ["O", 0.1599, 0.8255, 0.6586], ["Zr", 0.4428, 0.1243, 0.8819], ["O", 0.9557, 0.0786, 0.8968], ["O", 0.4788, 0.4606, 0.9613], ["Zr", 0.3932, 0.8375, 0.6875], ["O", 0.5719, 0.5856, 0.7558], ["O", 0.6689, 0.3645, 0.6545], ["O", 0.7138, 0.2349, 0.7038], ["Al", 0.3296, 0.3188, 0.9417], ["O", 0.1787, 0.3123, 0.9616], ["O", 0.095, 0.116, 0.7569], ["O", 0.246, 0.1863, 0.7116], ["Zr", 0.1261, 0.2928, 0.8874], ["Al", 0.6674, 0.4486, 0.8399], ["Al", 0.0459, 0.7319, 0.7737], ["O", 0.8467, 0.5666, 0.7087], ["O", 0.2514, 0.1185, 0.7992], ["Al", 0.1492, 0.9935, 0.8292], ["O", 0.513, 0.9966, 0.9653], ["O", 0.8306, 0.1549, 0.6536], ["O", 0.9838, 0.469, 0.6576], ["Zr", 0.3385, 0.3644, 0.6845], ["O", 0.2026, 0.6977, 0.712], ["O", 0.265, 0.6769, 0.8857], ["Zr", 0.6311, 0.2177, 0.7844], ["O", 0.8316, 0.6714, 0.965], ["Zr", 0.483, 0.6076, 0.7943], ["O", 0.598, 0.5284, 0.8141], ["Zr", 0.7991, 0.9007, 0.6834], ["O", 0.4414, 0.7289, 0.7582], ["O", 0.8356, 0.6728, 0.6556], ["O", 0.0866, 0.5875, 0.7773], ["O", 0.3035, 0.394, 0.9072], ["Al", 0.4747, 0.8782, 0.7823], ["O", 0.6912, 0.3298, 0.9618], ["O", 0.6587, 0.8358, 0.6511], ["O", 0.3428, 0.6835, 0.9624], ["Al", 0.2467, 0.9966, 0.9333], ["O", 0.0907, 0.8633, 0.9107], ["Al", 0.6839, 0.5382, 0.6773], ["O", 0.8359, 0.1654, 0.961], ["O", 0.3926, 0.0237, 0.7122], ["O", 0.9387, 0.2359, 0.8009], ["O", 0.507, 0.9767, 0.8607], ["O", 0.5358, 0.3057, 0.8594], ["Zr", 0.9876, 0.691, 0.9394], ["O", 0.8194, 0.748, 0.9093], ["O", 0.0652, 0.83, 0.8064], ["O", 0.0139, 0.3842, 0.9066], ["Zr", 0.2067, 0.5482, 0.7418], ["O", 0.6874, 0.1887, 0.8985], ["O", 0.4, 0.7554, 0.8138], ["Zr", 0.8278, 0.9117, 0.9306], ["O", 0.9528, 0.5885, 0.8976], ["O", 0.4976, 0.0129, 0.6561], ["Al", 0.0772, 0.5383, 0.88], ["O", 0.3468, 0.6939, 0.6552], ["O", 0.1813, 0.3383, 0.6565], ["Al", 0.9311, 0.7373, 0.8811], ["O", 0.658, 0.8362, 0.9621], ["O", 0.0583, 0.3836, 0.7225], ["O", 0.6506, 0.9121, 0.9071], ["O", 0.7609, 0.3664, 0.8205], ["O", 0.6542, 0.0325, 0.7875], ["O", 0.7798, 0.368, 0.761], ["Zr", 0.9851, 0.4421, 0.8148], ["O", 0.9103, 0.1011, 0.7059], ["O", 0.1269, 0.166, 0.8462], ["O", 0.0803, 0.6266, 0.8424]]}, "definitions": "The barrier for holes is the channel's valence edge less the insulator's, and that for electrons is the insulator's conduction edge less the channel's. By our own rule, the glass's valence edge passes over one filled level for every 20 anions, which in oxides usually puts it 0.2 to 0.7 eV under the highest, and with nitrogen can put it further. Its conduction edge passes over up to as many empty levels that are spread over fewer than ten atoms.", "run_times": ["r²SCAN and HSE06 on the channel's crystal (8 atoms): 8 s on 16 vCPUs (Intel Xeon).", "melt, quench and vibrations of the glass with PET-MAD, 6 runs (112 atoms): 2,454 to 3,212 s each on 4 vCPUs (AMD EPYC).", "r²SCAN relaxation of the glass in the DFT code, 6 runs (112 atoms): 98 to 473 s each on 16 vCPUs (AMD EPYC, Intel Xeon).", "levels of the glass in the DFT code, once with HSE06 and twice with dielectric-dependent PBE0, 6 runs (112 atoms): 279 to 484 s each on 16 vCPUs (AMD EPYC, Intel Xeon).", "melt and quench of the insulator on the channel with PET-MAD, 10 runs (278 atoms): 1,175 to 3,281 s each on 16 vCPUs (AMD EPYC, Intel Xeon).", "r²SCAN relaxation of the stack in the DFT code, 10 runs (374 atoms): 157 to 358 s each on 16 vCPUs (AMD EPYC, Intel Xeon)."]}